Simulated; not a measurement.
{"formula": "Ta6Mo5Co", "space_group": "Immm", "property": "orbital make-up of the electronic states", "method": {"name": "r²SCAN, with Löwdin's projections of the states", "program": "our DFT code", "known_error": "In our tests on 61 crystals, our DFT code and VASP agreed within 0.05 eV on a centre and 1 point on a share nine times in ten, but another choice of orbitals often changes a share by 10 to 60% of itself, and typically moves a centre by 0.1 eV, or by 0.3 for an early metal's d and 0.7 for a metal's p."}, "notes": ["Our DFT code projects the states on free atoms' orbitals, made orthogonal by Löwdin's method, and our own script averages over energy, so counts and shares are approximate.", "A shell's centre is the mean energy of the middle 80% of its filled states, over all its element's atoms, and its marks are the means around their 10% and 90% points. Its count includes its share of the bonds, so a formally empty shell has one too.", "Energies are from the Fermi level, and states are counted down to −12 eV, or −17 for Ta 5d and Mo 4d. A shell may have gaps between its marks, so its centre is a mean and needn't be a level. Weight in a distant band can pull a mark far out, and the centre too.", "Densities of states are of both spins, and are converged to about 5%, except beside narrow peaks and in dips. Those at the Fermi level are averaged over about 0.1 eV, so beside a steep edge they take in its tail.", "The rest of the states lies in shells that aren't named, such as most elements' outer s, or in no orbital, as between the atoms. Most metals' empty p shells aren't projected on, so their neighbours' counts and shares take in part of that weight.", "These states are calculated without spin–orbit coupling, which would split Ta 5d.", "The remaining notes are on the crystal's structure and ground state.", "r²SCAN puts the magnetic metals Cr, Fe and Co too low in energy beside many of their compounds, so one that has been made can seem unstable, most of all where that element is among its competing phases.", "r²SCAN can give a metal moments that are too large, or that the real one lacks, and can choose the wrong order."], "structure": {"cell": {"a": 4.509, "b": 6.386, "c": 13.577}, "sites": [["Ta", "4g", 0, 0.2507, 0], ["Ta", "8l", 0, 0.2498, 0.3342], ["Mo", "2b", 0, 0.5, 0.5], ["Mo", "4i", 0, 0, 0.1669], ["Mo", "4j", 0.5, 0, 0.3363], ["Co", "2c", 0.5, 0.5, 0]], "relaxed_in": "r²SCAN", "starting_structure": "a calculated one from the Alexandria database"}, "values": {"filled_shells": {"Ta 5d": {"electrons_per_atom": 3.9, "centre_eV": -2.28, "lower_mark_eV": -4.2, "upper_mark_eV": -0.7}, "Mo 4d": {"electrons_per_atom": 5.4, "centre_eV": -2.14, "lower_mark_eV": -4.1, "upper_mark_eV": -0.6}, "Co 3d": {"electrons_per_atom": 7.7, "centre_eV": -2.3, "lower_mark_eV": -3.7, "upper_mark_eV": -0.9}}, "states_at_the_fermi_level_per_eV_per_atom": 0.54, "mean_states_per_eV_per_atom_in_ranges_from_the_fermi_level": {"−1.5 to 0 eV": 1.17, "−0.3 to 0 eV": 0.62, "0 to 0.3 eV": 0.56, "0 to 1.5 eV": 0.5}, "shares_at_the_fermi_level_percent": {"Mo 4d": 46, "Ta 5d": 30, "Co 3d": 8, "the rest": 16}, "states_at_the_fermi_level_per_eV_per_atom_of_its_element": {"Ta 5d": 0.33, "Mo 4d": 0.6, "Co 3d": 0.52}}, "ground_state": {"method": "r²SCAN", "program": "our DFT code", "energy_above_hull_meV_per_atom": 21, "magnetic_order": "antiferromagnetic"}, "notes_on_the_results": {"notes": ["Within 1.5 eV of the Fermi level the density of states, per eV and atom and averaged over about 0.1 eV, is highest (1.56) at −0.90 eV. It stays above half of that from −2.73 to −0.33 eV, which reaches beyond those 1.5 eV. Within 1.5 eV of the Fermi level it is lowest (0.32) at +0.80 eV."]}, "run_times": {"this_property": ["Our DFT code, r²SCAN single point with density of states (24 atoms, 144 k-points, 1,152-point k-mesh for the density of states, spin-polarised): 3.8 min on 16 vCPUs (AMD EPYC)."]}}